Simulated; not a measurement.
{"formula": "MoO3", "space_group": "Pnma", "property": "the optical frequencies, with the atoms that move in each", "method": {"name": "lattice dynamics at Γ, starting from the crystal as relaxed in RPBE", "program": "our DFT code", "run_in": "RPBE", "as_run": ["Our DFT code calculated the vibrations at Γ by perturbation theory in RPBE, for the relaxed crystal."], "in_general": "The harmonic frequencies at the zone centre of the primitive cell are calculated in the ground state's own method and magnetic order, for a metal or an insulator. They leave out the longitudinal shift, anharmonicity and the rest of the zone, so they can't show that a crystal is stable. Against 15 or more crystals' measurements, r²SCAN's and HSE06's highest frequency was typically 2 or 3% off, more if soft. Our DFT code gives the force constants, or VASP the forces on displaced atoms, from which our own scripts take them. The scripts impose the crystal's symmetry and the acoustic sum rule, and find the modes."}, "notes": ["Our DFT code calculated the vibrations at Γ by perturbation theory in RPBE, for the relaxed crystal."], "caution": "Some of these results are doubtful; see the notes after them.", "values": {"lowest_optical_vibration_at_Γ_in_cm⁻¹": 10, "highest_vibration_at_Γ_without_the_longitudinal_shift_in_cm⁻¹": 1015}, "structure": {"cell": {"a": 18.209, "b": 3.659, "c": 4.037}, "sites": [["Mo", "4c", 0.0874, 0.25, 0.0772], ["O", "4c", 0.076, 0.25, 0.5074], ["O", "4c", 0.1793, 0.25, 0.0331], ["O", "4c", 0.4445, 0.25, 0.4945]], "relaxed_in": "RPBE", "starting_structure": "a measured one from the Crystallography Open Database"}, "notes_on_the_results": {"notes": ["Optical vibrations at Γ in cm⁻¹, each with the element that has the largest share of its kinetic energy: 10 (67% Mo), 11 (67% Mo), 14 (67% Mo), 55 (69% Mo), 55 (70% Mo), 70 (68% Mo), 71 (68% Mo), 86 (71% Mo), 87 (72% Mo), 185 (100% O), 186 (100% O), 197 (96% O), 199 (96% O), 199 (97% O), 201 (99% O), 201 (98% O), 202 (99% O), 273 (71% O), 274 (71% O), 280 (78% O), 280 (78% O), 324 (86% O), 326 (85% O), 326 (85% O), 330 (87% O), 342 (96% O), 343 (96% O), 349 (94% O), 350 (92% O), 415 (79% O), 438 (81% O), 443 (85% O), 443 (85% O), 496 (96% O), 496 (96% O), 572 (98% O), 572 (98% O), 776 (89% O), 782 (89% O), 783 (89% O), 783 (89% O), 984 (87% O), 1013 (85% O), 1014 (85% O), 1015 (85% O). In a polar crystal these are the transverse frequencies.", "The lowest frequency is too near zero to tell whether the crystal would distort, since for such a vibration a real one under 20 cm⁻¹ can't be told from an imaginary one.", "Each element's frequency in cm⁻¹, if one of its atoms moved in every primitive cell, all in step, with the other atoms held, as a root mean square over sites and directions: Mo 318 and O 493. That leaves out the forces between an atom and its own copies, the nearest 3.7 Å away, so an atom that moved alone could be far faster. The root mean square of all the frequencies at Γ, with the three acoustic ones as zero, is 455 cm⁻¹."], "on_the_method": {"caveats": ["The lowest frequency is too near zero to tell whether the crystal would distort, since for such a vibration a real one under 20 cm⁻¹ can't be told from an imaginary one.", "Its layers, chains or molecules are all but unbound in this functional, so its volume probably depends on where the relaxation stopped."]}}, "run_times": {"this_calculation": ["Our DFT code, RPBE DFPT Γ-point phonons with their ground state (16 atoms, 40 k-points): 29 s on 16 vCPUs (AMD EPYC)."]}}